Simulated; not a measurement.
{"formula": "Tl4PbTe3", "space_group": "I4/mcm", "property": "relaxed structure and ground state", "method": {"name": "OFR2", "program": "VASP 6.6.1", "in_general": "The crystal is relaxed with density functional theory in VASP, a plane-wave PAW code, using OFR2, a meta-GGA functional that takes the density's Laplacian in place of the orbitals' kinetic energy, with spin. DFT starts from a learned potential's guess (PET-MAD or PET-OMat) where that lies near the starting structure, and from the starting structure too where the guess goes far. A few collinear magnetic orders are tried wherever a moment survives, and the relaxation keeps the starting symmetry unless such an order lowers it. All this is at 0 K, for perfectly ordered crystals, without zero-point energy, spin–orbit coupling, a Hubbard U or long-range dispersion forces. VASP gives the energies, forces and stresses, and our own optimiser moves the atoms and the cell, with the stress corrected for the finite cutoff. In our tests 14 of 17 magnets with up to four atoms gave a result, for 4 to 38 core-hours each, and most larger ones hadn't after three hours on 16 CPUs. Its stress missed its energy's slope by enough to move the volumes of elemental H, Mn and Fe by 4 to 5%, and its forces on Zr were noisy by up to 0.08 eV/Å. Two elements that it doesn't take here converged in it to energies that seem too low by over 0.1 eV per atom, and a compound could do the same.", "caveats": ["Spin–orbit coupling, which is left out, may narrow or close this gap. In our tests on 186 insulators with lead, pooled over methods from PBE and r²SCAN to hybrids and G₀W₀, it took 0.3 eV off the gap in the median, and up to 1.4.", "In our tests this functional took one or more elements, which it isn't run on, to energies that seem too low by over 0.1 eV per atom. A compound could do the same."]}, "structure": {"cell": {"a": 8.816, "c": 13.109}, "sites": [["Tl", "16l", 0.1459, 0.6459, 0.1599], ["Pb", "4c", 0, 0, 0], ["Te", "4a", 0, 0, 0.25], ["Te", "8h", 0.3361, 0.8361, 0]], "relaxed_in": "OFR2", "starting_structure": "a measured one from the Crystallography Open Database", "before_relaxation": {"space_group": "I4/mcm", "cell": {"a": 8.849, "c": 13.059}, "sites": [["Tl", "16l", 0.1476, 0.6476, 0.162], ["Pb", "4c", 0, 0, 0], ["Te", "4a", 0, 0, 0.25], ["Te", "8h", 0.336, 0.836, 0]]}}, "values": {"volume_Å3_per_atom": 31.84, "density_g_per_cm3": 9.18, "formation_energy_eV_per_atom": -0.363, "band_gap_eV": 0.24, "least_direct_gap_eV": 0.24, "magnetic_order": "none"}, "measured": ["Measured at an unlisted temperature: a = 8.849 Å and c = 13.059 Å (Inorganic Materials (USSR) 24, 1265, 1988; COD 1539243). The relaxed volume is 0.4% smaller. In the measured cell, the relaxed fractional coordinates put every atom within 0.04 Å of its measured place."], "notes_on_the_results": {"notes": ["Relaxed Tl₄PbTe₃: space group I4/mcm, 16 atoms in the primitive cell, 31.84 Å³ per atom, 9.18 g/cm³", "Neighbours: Tl has 5 Te (1 at 3.16, 2 at 3.45 and 2 at 3.58 Å) and 4 Tl (2 at 3.49, 1 at 3.51 and 1 at 3.64 Å). Pb has 6 Te (2 at 3.28 and 4 at 3.30 Å) [PbTe₆ octahedron]. Te1 has 2 Pb at 3.28 Å and 8 Tl at 3.58 Å. Te2 has 6 Tl (2 at 3.16 and 4 at 3.45 Å) and 2 Pb at 3.30 Å. The shortest Tl–Pb distance is 3.97 Å.", "Formation energy: −0.363 eV per atom, from hcp Tl (space group P6_3/mmc), fcc Pb (space group Fm-3m) and trigonal Te (space group P3_121).", "Magnetism: no moments survive from a start with parallel spins.", "Band gap (OFR2): 0.24 eV, direct, at Γ. Spin–orbit coupling, which is left out, may narrow or close this gap. In our tests on 186 insulators with lead, pooled over methods from PBE and r²SCAN to hybrids and G₀W₀, it took 0.3 eV off the gap in the median, and up to 1.4."]}, "run_times": {"this_calculation": ["VASP, OFR2 single point (16 atoms, 2×2×2 k-mesh, spin-polarised, light settings): 9.7 min on 4 vCPUs (AMD EPYC).", "The learned potential PET-OMat, finite-difference Hessian to precondition DFT's relaxation, 2 runs (16 atoms): 9 to 10 s each on 4 vCPUs (Intel Xeon).", "VASP, OFR2 relaxation, 2 runs (16 atoms): 6.5 min (75 k-points, 3 steps) and 6.7 min (3×3×3 k-mesh, 4 steps) on 16 vCPUs (Intel Xeon).", "VASP, OFR2 single point with band energies (16 atoms, 75 k-points, bands at 40 k-points): 9.1 min on 16 vCPUs (AMD EPYC).", "Together these used 6.6 vCPU-hours."]}}